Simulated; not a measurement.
{"formula": "In(OH)3", "space_group": "R-3", "property": "refractive index and optical absorption", "method": {"name": "r²SCAN by independent particles, moved to HSE06's gap, without excitons, local fields, phonons or spin–orbit coupling", "program": "dft", "known_error": "In our tests on 54 crystals with direct gaps over 1.2 eV, it missed the refractive index measured below the gap by 3% on average, while Abbe numbers were about a quarter too high, and absorption near the edge was often only half the measured."}, "notes": ["The remaining notes are on the crystal's structure and ground state.", "The gap in r²SCAN is typically 20 to 30% too narrow, by our tests."], "values": {"refractive_index_at_long_wavelengths": 1.69, "electronic_permittivity": 2.84, "refractive_index_at_589_nm": 1.71, "birefringence_at_long_wavelengths": 0.001, "birefringence_at_589_nm": 0.001, "abbe_number": 50, "onset_of_direct_absorption_at_1_per_μm_eV": 5.28, "onset_above_band_gap_eV": 0.65, "onset_of_direct_absorption_at_10_per_μm_eV": 5.8, "direct_absorption_at_589_nm_per_μm": 0, "efficiency_of_an_ideal_solar_cell_0.5_μm_thick_by_direct_absorption_percent": 0.0}, "measured": ["Measured on In(OH)3 (dzhalindite, Im-3): refractive index 1.725.", "Measured on In(OH)3 (dzhalindite, Im-3): refractive index 1.716 (at 589 nm)."], "structure": {"cell": {"a": 11.324, "c": 6.859}, "sites": [["In", "3a", 0, 0, 0], ["In", "9e", 0.5, 0, 0], ["O", "18f", 0.0074, 0.1629, 0.1759], ["O", "18f", 0.0528, 0.2732, 0.6037], ["H", "18f", 0.0235, 0.5992, 0.6505], ["H", "18f", 0.0734, 0.8807, 0.7382]], "relaxed_in": "r²SCAN", "starting_structure": "a calculated one from the Materials Project"}, "ground_state": {"method": "r²SCAN", "program": "dft", "energy_above_hull_meV_per_atom": 0, "magnetic_order": "none"}, "notes_on_the_results": {"notes": ["Every transition is moved up by 1.09 eV, which makes the least direct gap 4.76 eV, as in HSE06. The band gap in HSE06 is 4.63 eV, and without phonons nothing is absorbed between the two.", "The transition across r²SCAN's least direct gap, at Γ, is forbidden or nearly so: its Kane energy 2|p|²/m is under 0.01 eV. The first transition at that point whose mean Kane energy is 1 eV or more lies 0.52 eV higher.", "Direct absorption that is under 1 per μm, but can still matter in a thick piece, begins at the least direct gap of 4.76 eV.", "Some polarisation reaches 1 per μm at 5.27 eV, and at 5.41 eV all of them do, a spread of 0.14 eV. By axis, it is first reached at 5.27 eV across c and 5.41 eV along c.", "Up to 12 eV, the mean ε₂, smoothed by 0.1 eV, has a peak of 2.8 at 10.7 eV.", "The onsets share the error of HSE06's gap. In our tests on crystals other than halides to which it gave 4 to 6 eV, HSE06 missed 14 measured band gaps by 0.4 eV on average, nearly always too narrow, and 28 edges of absorption by as much, either way."]}, "run_times": {"this_property": ["HSE06 single point with band energies (28 atoms, 3×3×3 k-mesh, bands at 3 k-points): 14 s on 16 vCPUs (AMD EPYC).", "r²SCAN single point with independent-particle optics, 2 runs (28 atoms, 4×4×4 k-mesh): 11 s (1 k-point for the optics, 42 empty bands) and 8.0 min (65 empty bands, k·p interpolation between the k-points) on 4 vCPUs (AMD EPYC).", "Together these used 36 vCPU-minutes."]}}